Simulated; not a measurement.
{"formula": "LuCuO2", "space_group": "R-3m", "property": "surface energy and band edges", "of": {"face": "(1 1 -2 0)", "termination": "LuCuO2, with LuCuO2 at 1.71 Å beneath it as cut"}, "method": {"name": "r²SCAN on a slab, with HSE06 for the band edges that are marked so", "program": "dft", "known_error": "In our tests on ten faces, ionisation energies were on average 0.4 eV off in HSE06 and 0.8 in r²SCAN, and up to 1.1 and 1.7 too low (MgO), and seven faces' affinities 0.3 and 0.4 eV off on average, and up to 0.9 and 1.2; the surface energy is untested."}, "notes": ["The band edges are the crystal's own, and leave out the face's states in the gap.", "The cut breaks 11.8 Lu–O (2.23 Å) bonds per nm², for the two new faces together.", "The slab is bare and stoichiometric. A learned potential (PET-OMat) chose its cut and starting positions, from which r²SCAN relaxed it, with its middle held. A reconstruction may have been missed.", "The remaining notes are on the crystal's structure and ground state.", "r²SCAN binds monovalent Cu in oxides too weakly against divalent Cu and the metal, by about 0.1 eV for each Cu atom in our test against measurement. So it makes Cu₂O unstable against CuO and Cu, though the real one is stable.", "r²SCAN puts Cu's and Ag's filled d levels too high, so such a compound's gap is typically 0.8 to 1.5 eV too narrow, and can close."], "values": {"surface_energy_J_per_m2": 1.21, "ionisation_energy_eV": 4.29, "electron_affinity_eV": 1.54, "ionisation_energy_hse06_eV": 4.88, "electron_affinity_hse06_eV": 0.97, "gap_at_face_eV": 2.23, "filled_surface_states_above_valence_top_eV": 0.28, "empty_surface_states_below_conduction_bottom_eV": 0.24, "tensile_surface_stress_averaged_over_directions_N_per_m": -0.1, "outer_atoms_move_out_from_slab_middle_A": {"Lu": -0.19, "O": -0.1, "Cu": -0.16}}, "structure": {"cell": {"a": 3.427, "c": 17.074}, "sites": [["Lu", "3a", 0, 0, 0], ["Cu", "3b", 0, 0, 0.5], ["O", "6c", 0, 0, 0.3937]], "relaxed_in": "r²SCAN", "starting_structure": "a calculated one, made by putting other elements into a structure from the Materials Project or the Crystallography Open Database and relaxing it with the learned potential PET-OMat", "slab": {"atoms": 40, "thickness_A": 17.1, "surface_cell": {"a": 5.94, "b": 6.03, "gamma": 70.8}}}, "ground_state": {"method": "r²SCAN", "program": "dft", "energy_above_hull_meV_per_atom": 31, "magnetic_order": "none"}, "run_times": {"this_property": ["The learned potential PET-OMat, first guess at the structure, which DFT may not use (4 atoms): 12 s on 4 vCPUs (AMD EPYC).", "The learned potential PET-OMat, screening and relaxations of candidate slabs, 3 runs (at most 128 atoms): from 40 s (1 face) to 3.6 min (12 faces) on 16 vCPUs, summing to 5.3 min.", "r²SCAN relaxation in a fixed cell (24 atoms, 15 k-points, cell with vacuum, 5 steps): 43 s on 4 vCPUs (Intel Xeon Platinum 8488C).", "r²SCAN relaxation in a fixed cell, 6 runs (cell with vacuum): from 7 s (28 atoms, 9 k-points, 4 steps) to 80 s (80 atoms, 10 k-points, 7 steps) on 16 vCPUs, summing to 2.8 min.", "r²SCAN relaxation in a fixed cell (56 atoms, 9 k-points, cell with vacuum, 5 steps): 4 s on one H100 GPU.", "r²SCAN single point, 10 runs: from 5 s (8 atoms, 99 k-points) to 62 s (28 atoms, 16 k-points, cell with vacuum) on 4 vCPUs, summing to 4.6 min.", "r²SCAN single point, 6 runs (cell with vacuum): from 9 s (56 atoms, 4 k-points) to 2.8 min (80 atoms, 12 k-points) on 16 vCPUs, summing to 4.7 min.", "r²SCAN single point with band energies, 4 runs (cell with vacuum): from 34 s (32 atoms, 24 k-points, bands at 28 k-points) to 2.3 min (80 atoms, 9 k-points, bands at 20 k-points) on 16 vCPUs (Intel Xeon), summing to 5.8 min.", "r²SCAN single point with band energies, 2 runs (4 atoms, bands at 1 k-point): 6 s (196 k-points) and 6 s (108 k-points) on 4 vCPUs (Intel Xeon).", "HSE06 single point with band energies (4 atoms, 196 k-points, bands at 2 k-points): 6 s on 16 vCPUs (AMD EPYC).", "HSE06 single point with band energies (4 atoms, 196 k-points, bands at 1 k-point): 9 s on 16 vCPUs (AMD EPYC).", "HSE06 single point, 4 runs (cell with vacuum): from 17 s (28 atoms, 6 k-points) to 1.9 min (56 atoms, 4 k-points) on 16 vCPUs, summing to 3.7 min.", "Together these used 6.4 vCPU-hours and 4 s of an H100.", "These runs were for 4 cuts of its faces together."]}}